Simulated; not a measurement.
{"formula": "Sr2CaMnO6", "space_group": "Pm", "property": "magnetic ground state among collinear orders", "method": {"name": "r²SCAN+U (U = 1.7 eV on Mn)", "program": "dft", "known_error": "On oxides and halides with a U in our tests, it told rightly whether a magnet has a net moment or is an antiferromagnet in 158 of 184, missed measured ordered moments by 0.3 μB on average, and gave an order to 10 of 11 that really have none. Its competing phases and elements may have used any of our builds. Put on one zero, their energies agreed within 0.13 meV per atom in nine of ten, but about one magnetic run in fifty ended in another state."}, "notes": ["The moments are spins alone, and a site's is that within a sphere whose radius is about 0.4 of its atom's shortest bond.", "A label such as Mn2 counts that element's sites, in the structure's order.", "With a U, an order of the d orbitals can distort a crystal far more than it really does."], "caution": "Some of these results are doubtful; see the notes after them.", "values": {"magnetic_order": "ferrimagnetic", "kind_of_order_is_decided_in_this_method": true, "net_moment_μB_per_formula_unit": 1.0, "magnetisation_T": 0.087, "site_moments_μB": {"Mn2": -2.26, "Mn1": 2.49, "O4": 0.27, "O2": 0.1, "O3": 0.15, "O1": 0.11, "O7": 0.05, "O5": 0.07, "O8": 0.04, "O6": 0.2, "O9": 0.15, "O10": 0.16}, "spin_polarisation_at_fermi_level_percent": -100, "whole_band_gap_of_the_insulating_spin_eV": 3.36}, "structure": {"cell": {"a": 5.671, "b": 8.235, "c": 5.735, "beta": 90.76}, "sites": [["Sr", "2c", 0, 0.2157, 0], ["Sr", "2c", 0.4965, 0.2197, 0.5072], ["Ca", "1a", 0.5013, 0, 0.0009], ["Ca", "1b", 0.0098, 0.5, 0.5353], ["Mn", "1a", 0.0026, 0, 0.5004], ["Mn", "1b", 0.5497, 0.5, 0.9882], ["O", "1a", 0.2262, 0, 0.7383], ["O", "1a", 0.2421, 0, 0.2784], ["O", "1a", 0.7673, 0, 0.7266], ["O", "1a", 0.7773, 0, 0.2638], ["O", "1b", 0.3519, 0.5, 0.2748], ["O", "1b", 0.3543, 0.5, 0.7439], ["O", "1b", 0.6034, 0.5, 0.3295], ["O", "1b", 0.8533, 0.5, 0.9017], ["O", "2c", 0.5343, 0.2742, 0.9977], ["O", "2c", 0.9917, 0.2327, 0.4896]], "relaxed_in": "r²SCAN+U (U = 1.7 eV on Mn)", "starting_structure": "a calculated one from the Open Quantum Materials Database"}, "ground_state": {"method": "r²SCAN+U", "program": "dft", "energy_above_hull_meV_per_atom": 134}, "notes_on_the_results": {"notes": ["By their coarse meshes of k-points, the list's energies can be several meV off.", "The runs in the list of orders had another structure, spin state or filling of the orbitals than the ground state, so their energies don't measure the coupling of its spins.", "The polarisation is averaged over about 0.1 eV, and is negative since it favours the minority spin.", "The crystal's relaxation began in space group Pmm2 with 20 atoms in the primitive cell, and didn't keep that symmetry.", "Spins are opposed in all of the Mn1–Mn2 pairs at 5.62 Å and in all at 5.65 Å.", "This is the lowest state found from 20 collinear starts. The list's distances and energies, per Mn, are from rougher runs with fewer k-points, on one structure from earlier in the search, far from the final one. With the two compared states relaxed and with the full k-points, this state lies 13.8 meV per Mn below parallel spins. The list leaves out further states, from +13.3 up.", "This order ends lower than in the list, after a relaxation that strains the crystal by up to 1.2% and shifts atoms by up to 0.71 Å.", "Parallel spins gain 93 meV per Mn by a distortion that changes the crystal's symmetry, to which an opposed order led, and the comparison allows for that.", "The electrons with a U may settle in several states, and this is the lowest that a search found in this cell. The orbitals with a U have less symmetry than the starting structure, and the atoms were free to follow.", "The ground state's Fermi level lies about 0.4 eV below a gap of about 1.8 eV, with 2 holes between them for every 20 atoms. It is a half-metal, with its gap in the majority spin.", "The crystal comes out as a metal with its U, which suits insulators: a U favours moments, and an order of charges or orbitals that would open a gap can be missed."]}}